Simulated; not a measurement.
{"material": "amorphous Ta₇₄Te₂₆ oxide", "nominal_atomic_percent": {"O": 70.33, "Ta": 21.96, "Te": 7.72}, "how_its_cells_were_made": "The learned potential PET-MAD-S 1.6 cooled 6 melts of about 100 atoms (starting temperature 4000 to 4400 K) at 88 to 96 K/ps, with its pressure corrected to DFT's, to 45% of their starting temperature, and then to 300 K in a few ps. VASP, in r²SCAN+rVV10 without spin, then relaxed each glass's atoms and volume at 0 K. Springs kept the hot anions from pairing. So fast a quench leaves more disorder than a real glass has, and the composition may really crystallise or unmix.", "cell": "Number 2 of 6. One cell's values scatter about the glass's.", "atoms_in_the_cell": {"O": 71, "Ta": 22, "Te": 8}, "structure": {"method": "A learned potential's quench, last relaxed in r²SCAN+rVV10 by our DFT code.", "cubic_cell_side_angstrom": 11.339, "positions_angstrom": {"O": [[5.96, 11.12, 2.77], [1.58, 8.98, 1.61], [2.11, 5.62, 4.4], [5.62, 6.58, 10.97], [2.57, 8.37, 4.28], [4.23, 1.77, 2.99], [5.95, 1.64, 7.34], [9.45, 4.89, 1.64], [7.11, 5.05, 9.09], [9.04, 7.11, 7.65], [0.03, 6.56, 6.37], [3.08, 6.9, 6.54], [6.83, 2.08, 2.46], [9.73, 5.06, 5.24], [1.36, 8.93, 6.88], [9.9, 4.56, 7.98], [5.87, 8.96, 4.66], [7.55, 4.09, 6.66], [5.72, 3.1, 9.71], [10.96, 0.1, 7.04], [3.79, 9.74, 11.28], [6.77, 7.57, 1.77], [0.51, 5.71, 1.31], [6.12, 2.98, 4.79], [3.85, 4.9, 9.68], [0.45, 1.5, 3.4], [10.99, 2.61, 0.7], [7.1, 4.15, 0.54], [2.22, 2.91, 2.27], [0.32, 7.22, 3.37], [0.47, 10.28, 4.79], [2.78, 2.52, 10.59], [2.66, 11.04, 3.53], [7.98, 10.87, 7.75], [2.57, 0.51, 1.05], [2.95, 3.34, 4.99], [11.0, 10.98, 1.17], [4.42, 3.99, 0.86], [10.36, 0.99, 9.49], [1.07, 4.52, 10.15], [10.16, 2.44, 5.84], [9.37, 10.09, 10.29], [9.85, 5.26, 10.47], [1.52, 1.3, 5.55], [2.41, 0.08, 7.76], [8.1, 9.61, 3.22], [4.59, 0.13, 9.23], [5.15, 1.28, 0.58], [9.36, 2.69, 2.88], [9.53, 8.87, 5.43], [4.21, 0.96, 5.37], [8.23, 2.22, 8.72], [9.78, 7.96, 1.14], [1.01, 2.42, 8.43], [6.71, 9.85, 0.83], [5.04, 4.49, 6.77], [9.17, 7.05, 3.7], [0.93, 10.59, 9.94], [7.22, 4.86, 3.47], [4.81, 5.72, 4.66], [5.05, 10.25, 7.01], [7.45, 6.54, 5.64], [6.87, 0.13, 5.26], [3.56, 2.52, 7.93], [8.69, 0.8, 1.24], [7.18, 0.48, 10.49], [2.14, 4.78, 7.42], [8.21, 7.31, 10.25], [9.76, 0.11, 3.92], [4.38, 8.99, 2.36], [5.93, 9.01, 9.75]], "Ta": [[2.52, 3.69, 9.04], [2.49, 1.87, 3.88], [5.45, 4.62, 10.79], [6.78, 8.01, 11.21], [11.07, 0.84, 5.26], [6.24, 9.11, 2.82], [4.17, 0.84, 7.37], [3.42, 5.01, 5.83], [9.29, 6.93, 5.71], [11.16, 4.43, 0.15], [0.65, 0.62, 8.53], [10.36, 1.36, 1.99], [8.58, 0.33, 9.27], [6.79, 0.48, 1.03], [5.76, 1.3, 4.15], [3.49, 2.21, 0.94], [10.19, 6.59, 2.2], [6.76, 3.11, 8.1], [2.96, 10.12, 1.73], [6.43, 4.89, 5.3], [8.76, 5.87, 9.03], [7.86, 3.74, 2.2]], "Te": [[10.89, 4.15, 6.43], [1.47, 7.15, 7.48], [11.02, 9.67, 11.12], [2.15, 6.94, 3.08], [4.17, 9.68, 9.47], [9.9, 9.5, 3.65], [2.26, 9.92, 5.3], [6.74, 9.86, 6.27]]}}, "density": {"method": "The volume that VASP's r²SCAN+rVV10 gave after the learned potential's quench.", "known_error": "It was 4% from the measured density (root mean square) in 45 oxide glasses and dense films.", "g_per_cm3": 6.99}, "thermal_conductivity": {"method": "Calculated by the harmonic theory of Allen and Feldman, in r²SCAN+rVV10 without spin, by our plane-wave PAW DFT code. That relaxed the cell's atoms again at its volume, to 0.003 eV/Å, and found its force constants by perturbation theory, at 500 eV and Γ. They were interpolated to 4×4×4 wavevectors, with the long-ranged forces of the Born charges. A mode's diffusivity sums its couplings to the others by the heat flux, and we gave that sum's delta function a Gaussian's standard deviation of 1 meV, which is four spacings of the lower half of the modes. The modes have Bose–Einstein statistics, and the structure is frozen at every temperature. Anharmonicity, the long free paths of sound waves, any electrons' heat and a film's interfaces are left out.", "known_error": "It usually reads low, and it failed its check on films. For about 55 bulk oxide glasses at room temperature, it gave a median 0.8 of the measured value, and 0.65 to 1.1 for eight in ten. About a quarter of those were measured as diffusivities, which we multiplied by our own heat capacities. For 19 oxide and nitride films the median was 0.8 too, but that range was 0.5 to 1.6, and it predicted the changes between one laboratory's films no better than assuming none. In–Zn and In–Ga–Zn oxides read 0.45 to 0.75, and no oxide of Hf or Zr could be checked. Other temperatures are nearly unchecked, and the cold values can be much lower still, as Si₃N₄'s was at 100 K.", "at_300_k_w_per_m_k": 0.576, "along_x_y_and_z_at_300_k_w_per_m_k": [0.58, 0.535, 0.614], "by_temperature_w_per_m_k": {"100 K": 0.312, "150 K": 0.412, "200 K": 0.484, "250 K": 0.537, "300 K": 0.576, "400 K": 0.629, "500 K": 0.66, "600 K": 0.68}}, "dielectric_response": {"method": "Perturbation theory in r²SCAN+rVV10 by our DFT code, on a shifted 2×2×2 mesh, with the ions' part from the harmonic modes at Γ. One soft mode can dominate that part in a cell.", "known_error": "These weren't themselves checked against measurements. In 356 oxide cells both constants were a median 2% above those of a method in VASP, whose static constant erred by about 25% against measured oxides. That one was 1.6 to 1.8 times too high for five of nine films with much La or Zr, and only 0.4 to 0.6 of the four highest measured constants, those of Nb₂O₅, SrTa₂O₆, LaLuO₃ and a bismuth borate.", "electronic_dielectric_constant": 4.35, "static_dielectric_constant": 22.5, "mean_born_charges_e": {"O": -2.46, "Ta": 6.34, "Te": 4.44}}, "run_times": ["r²SCAN+rVV10 relaxation, perturbation theory with a field and Allen–Feldman sums in our DFT code (101 atoms): 633 s on 16 vCPUs (AMD EPYC)."]}